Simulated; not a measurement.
{"formula": "VSbO5", "space_group": "C2/c", "property": "Seebeck coefficient against doping and temperature", "of": {"carriers": "holes"}, "method": {"name": "Boltzmann equation at a constant relaxation time, on r²SCAN's bands with spin–orbit coupling", "program": "The DFT code and BoltzTraP2 26.3.1", "known_error": "In our only tests with gaps over 1 eV in r²SCAN, on three oxides and TiCoSb, whose gaps reach 2.2 eV, it fell short of all 14 measured coefficients, typically by a third."}, "notes": ["BoltzTraP2 interpolated the bands from 136 k-points that symmetry leaves distinct, and misses further points near the edges by about 1 meV.", "Each mass is that of one parabolic band with as many holes and the same conductivity or Seebeck coefficient.", "The values without an axis are for grains of all orientations side by side. In so low a symmetry the axes are the conductivity's principal ones, which are found anew at each doping and temperature.", "While one sign of carrier conducts, the coefficient depends on how the relaxation time changes with energy, and not on its length. The second set of values has scattering in proportion to the density of states, which in doped crystals missed measurements by more, nearly always falling short, and sometimes had the wrong sign.", "Doping only moves the Fermi level in the static crystal's bands, which is crude at 10²¹ per cm³. Phonon drag and polarons are left out, and whether the crystal can be so doped or so heated isn't calculated.", "The remaining notes are on the crystal's structure and ground state.", "In our tests on thirteen oxides of pentavalent V, the gap in r²SCAN was from 13% narrower than the measured one to 30% wider, and more often wider."], "caution": "Some of these results are doubtful; see the notes after them.", "values": {"net_doping_per_cm3": [1e+18, 1e+19, 1e+20, 1e+21], "seebeck_coefficient_microvolt_per_K": {"300 K": [711, 513, 319, 148], "600 K": [782, 584, 386, 188], "900 K": [810, 611, 413, 213]}, "seebeck_coefficient_with_scattering_by_density_of_states_microvolt_per_K": {"300 K": [622, 425, 234, 100], "600 K": [738, 540, 344, 162], "900 K": [783, 584, 387, 192]}, "seebeck_coefficient_by_axis_microvolt_per_K": {"best conducting": {"300 K": [734, 536, 342, 164], "600 K": [796, 598, 399, 199], "900 K": [813, 615, 416, 214]}, "second": {"300 K": [691, 493, 299, 123], "600 K": [758, 560, 361, 164], "900 K": [800, 602, 404, 208]}, "third": {"300 K": [660, 462, 267, 95], "600 K": [738, 540, 342, 150], "900 K": [800, 602, 404, 215]}}, "conductivity_over_relaxation_time_1e18_per_ohm_m_s": {"300 K": [0.006, 0.06, 0.59, 5.3], "600 K": [0.0048, 0.048, 0.47, 4.4], "900 K": [0.0039, 0.039, 0.39, 3.6]}, "conductivity_over_relaxation_time_by_axis_1e18_per_ohm_m_s": {"best conducting": {"300 K": [0.011, 0.11, 1.1, 11], "600 K": [0.01, 0.1, 1.0, 9.8], "900 K": [0.0085, 0.085, 0.85, 8.1]}, "second": {"300 K": [0.0038, 0.038, 0.37, 3.0], "600 K": [0.0025, 0.025, 0.25, 2.2], "900 K": [0.0019, 0.019, 0.19, 1.7]}, "third": {"300 K": [0.0034, 0.033, 0.32, 2.1], "600 K": [0.0018, 0.018, 0.17, 1.4], "900 K": [0.0013, 0.013, 0.12, 1.1]}}, "fermi_level_below_the_valence_band_top_eV": {"300 K": [-0.14, -0.08, -0.02, 0.06], "600 K": [-0.35, -0.23, -0.11, 0.02], "900 K": [-0.58, -0.4, -0.22, -0.03]}, "conductivity_mass_in_electron_masses": {"300 K": [4.7, 4.7, 4.8, 5.3], "600 K": [5.9, 5.9, 6.0, 6.4], "900 K": [7.3, 7.3, 7.3, 7.8]}, "seebeck_mass_in_electron_masses": {"300 K": [5.4, 5.4, 5.5, 6.0], "600 K": [4.7, 4.7, 4.7, 4.3], "900 K": [3.9, 3.9, 3.8, 3.6]}, "highest_power_factor_over_relaxation_time_1e10_W_per_m_K2_s": {"300 K": 12, "600 K": 16, "900 K": 16}, "doping_at_that_power_factor_per_cm3": {"300 K": 1e+21, "600 K": 1e+21, "900 K": 1e+21}, "seebeck_coefficient_at_that_power_factor_microvolt_per_K": {"300 K": 150, "600 K": 188, "900 K": 213}, "gap_of_these_bands_eV": 2.37}, "structure": {"cell": {"a": 7.085, "b": 8.637, "c": 7.204, "beta": 113.9}, "sites": [["V", "4e", 0, 0.3366, 0.25], ["Sb", "4a", 0, 0, 0], ["O", "4e", 0, 0.9219, 0.25], ["O", "8f", 0.0769, 0.2147, 0.1091], ["O", "8f", 0.202, 0.4481, 0.406]], "relaxed_in": "r²SCAN", "starting_structure": "a calculated one, made by putting other elements into a structure from the Materials Project or the Crystallography Open Database and relaxing it with the learned potential PET-OMat"}, "ground_state": {"method": "r²SCAN", "program": "dft", "energy_above_hull_meV_per_atom": 0, "magnetic_order": "none"}, "notes_on_the_results": {"notes": ["The bands have a gap of 2.37 eV, against a gap of 2.36 eV without spin–orbit coupling.", "Within 0.3 eV of their top, the valence bands have maxima at the zone-boundary point k = (0, 1, 0) (one valley). Here k is in the reciprocal axes of the conventional cell. Valleys with a barrier of under 15 meV between them count as one.", "The highest power factor is sought among the dopings of 10¹⁷ to 10²¹ per cm³ that give the coefficient the carriers' own sign, and leave the Fermi level within 0.5 eV of the gap. At 600 and 900 K it is still rising at one of those limits."]}, "run_times": {"this_property": ["r²SCAN+SOC single point with band energies, 2 runs (14 atoms, 48 k-points): 19 s (bands at 72 k-points) and 21 s (bands at 88 k-points) on 16 vCPUs (AMD EPYC).", "BoltzTraP2, band interpolation and Boltzmann transport (14 atoms, 12 bands, 136 irreducible k-points): 6 s on 4 vCPUs (AMD EPYC).", "BoltzTraP2, band interpolation and search for valleys (14 atoms, 12 bands, 136 irreducible k-points): 2 s on 4 vCPUs (AMD EPYC).", "Together these used 11 vCPU-minutes."]}}